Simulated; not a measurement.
{"formula": "Cs2TlAgCl6", "space_group": "Fm-3m", "property": "relaxed structure and formation energy", "method": {"name": "r²SCAN+rVV10", "program": "dft"}, "notes": ["A learned potential took the relaxation's first steps, and DFT finished it. No distortion of lower symmetry was looked for, except any that an order of spins or orbitals brings, so the crystal may be unstable against one.", "The values with spin–orbit coupling rest on a further run, with no atom moved. All the others leave it out.", "The hull is built from a list of measured and predicted phases of these elements, in the same method. Most of those were relaxed by a learned potential and then loosely by DFT, which in a few left the potential's cell as it was.", "In our tests the cohesive energies of 22 transition metals missed by 0.4 eV per atom on average, and a compound carries its elements' errors in proportion.", "Without spin–orbit coupling, which lowers free atoms of Tl, Pb, Bi and Po, the cohesive energy is too high.", "The formation energy is relative to bcc Cs, hcp Tl, fcc Ag and Cl₂ molecules.", "Our list of phases has no other structure of this formula, so none was compared.", "The relaxed crystal is itself among the listed phases, one from the Materials Project.", "r²SCAN+rVV10 puts Cu's and Ag's filled d levels too high, so such a compound's gap is typically 1 to 2 eV too narrow, and can close."], "caution": "Some of these results are doubtful; see the notes after them.", "values": {"formation_energy_eV_per_atom": -1.555, "energy_above_hull_meV_per_atom": 0, "cohesive_energy_eV_per_atom": 3.05, "band_gap_eV": 0.0, "states_at_fermi_level_per_eV_per_atom": 0.03, "unenhanced_sommerfeld_coefficient_mJ_per_K2_per_mol_of_atoms": 0.07, "density_g_per_cm3": 4.52, "volume_Å3_per_atom": 29.05, "magnetic_order": "none", "formation_energy_with_spin_orbit_eV_per_atom": -1.545, "band_gap_with_spin_orbit_eV": 0.0, "states_at_fermi_level_with_spin_orbit_per_eV_per_atom": 0.03, "dimensions_of_bonding": 3, "is_polar": false, "nearest_neighbours_Å": {"Tl–Cl": 2.61, "Ag–Cl": 2.64, "Cs–Cl": 3.72}, "neighbours": {"Cs": "12 Cl at 3.72 Å [CsCl₁₂ cuboctahedron]", "Tl": "6 Cl at 2.61 Å [TlCl₆ octahedron]", "Ag": "6 Cl at 2.64 Å [AgCl₆ octahedron]", "Cl": "1 Tl at 2.61 Å, 1 Ag at 2.64 Å (Tl–Cl–Ag 180°) and 4 Cs at 3.72 Å"}, "lowest_mixture_of_other_formulas": [{"formula": "Cs2TlCl5", "space_group": "Pnma", "share_of_atoms": 0.8, "formation_energy_eV_per_atom": -1.739, "structure_is_from": "the Materials Project"}, {"formula": "AgCl", "space_group": "Fm-3m", "share_of_atoms": 0.2, "formation_energy_eV_per_atom": -0.673, "structure_is_from": "the Materials Project"}], "energy_above_that_mixture_meV_per_atom": -29}, "measured": ["Measured: band gap 1.96 eV (double perovskite, direct, parity-forbidden transition)."], "structure": {"cell": {"a": 10.513}, "sites": [["Cs", "8c", 0.25, 0.25, 0.25], ["Tl", "4a", 0, 0, 0], ["Ag", "4b", 0.5, 0.5, 0.5], ["Cl", "24e", 0.2486, 0, 0]], "relaxed_in": "r²SCAN+rVV10", "before_relaxation": {"source": "a calculated one from the Materials Project", "space_group": "Fm-3m", "cell": {"a": 10.605}, "sites": [["Cs", "8c", 0.25, 0.25, 0.25], ["Tl", "4a", 0, 0, 0], ["Ag", "4b", 0.5, 0.5, 0.5], ["Cl", "24e", 0.2482, 0, 0]]}}, "notes_on_the_results": {"notes": ["The states at the Fermi level are averaged over about 0.1 eV. Its bands overlap so little that this average may be what gives it most of them, so they and the Sommerfeld coefficient are only rough.", "Through its 6 Cl, Tl shares corners with 6 Ag. Through its 6 Cl, Ag shares corners with 6 Tl. That count leaves out Cs.", "No lower state came from starting with parallel spins.", "Any gap is under 0.05 eV, as the valence and conduction bands touch or nearly do.", "With spin–orbit coupling it has no gap, as the valence and conduction bands touch. Without it there is none, as they touch."], "on_the_method": {"known_error": "On compounds with a large volume per atom in our tests, it missed measured formation enthalpies by 0.06 eV per atom and volumes by 1.7% on average. Its competing phases and elements may have used any of our builds. Put on one zero, their energies agreed within 0.13 meV per atom in nine of ten, but about one magnetic run in fifty ended in another state."}}, "run_times": {"relaxation_and_ground_state": ["r²SCAN+rVV10 single point, 5 runs (10 atoms): from 9 s (4×4×4 k-mesh, light settings) to 17 s (3×3×3 k-mesh, spin-polarised) on 4 vCPUs (Intel Xeon), summing to 66 s.", "r²SCAN+rVV10 relaxation (10 atoms, 5×5×5 k-mesh, 4 steps): 10 s on 16 vCPUs (Intel Xeon).", "r²SCAN+rVV10 single point with band energies, 2 runs (10 atoms, 6×6×6 k-mesh): 9 s (bands at 108 k-points) and 10 s (bands at 47 k-points) on 16 vCPUs (Intel Xeon).", "r²SCAN+rVV10 single point with band energies (10 atoms, 6×6×6 k-mesh, bands at 2 k-points): 13 s on 4 vCPUs (Intel Xeon).", "r²SCAN+rVV10 single point with density of states (10 atoms, 4×4×4 k-mesh, 8×8×8 k-mesh for the density of states): 23 s on 4 vCPUs (Intel Xeon).", "r²SCAN+rVV10+SOC single point with density of states (10 atoms, 4×4×4 k-mesh, 8×8×8 k-mesh for the density of states): 49 s on 16 vCPUs (Intel Xeon).", "r²SCAN+rVV10+SOC single point with band energies (10 atoms, 4×4×4 k-mesh, bands at 8 k-points): 13 s on 16 vCPUs (Intel Xeon).", "Together these used 31 vCPU-minutes."]}}